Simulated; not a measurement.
{"material": "HfRh₃ on N-terminated diamond(001)", "family": "contacts to diamond", "design": {"semiconductor": "diamond", "face": "(001)", "contact": "HfRh3", "termination": "N"}, "name": "HfRh₃ on N-terminated diamond(001)", "semiconductor": "diamond", "semiconductor_face": "(001)", "contact": "HfRh3", "contact_structure": "relaxed from COD 1537856", "contact_space_group": "Pm-3m", "spin": "none, so any magnetic order is left out", "terminating_element": "N", "segregated_element": null, "method": "Periodic cells of alternating semiconductor and contact, each with two interfaces and its own orientation of the contact, which takes the strain. The learned potential PET-MAD chose each cell's endings and arrangement. Our DFT code then relaxed all but the semiconductor's middle in r²SCAN (PAW, 480 eV). A barrier joins r²SCAN's Fermi level to the bulk's HSE06 band edges through the electrostatic potential in that middle, with spin–orbit coupling in the valence edge. It and the interface energy are means of the cell's two interfaces. The interface energy is against the bulk semiconductor and the strained contact, whose strain energy is the learned potential's, at the chemical potentials given, which are in the middle of any range that is left free, and against the pure element for any added atoms. That with no reservoir has each cell at the potentials that favour it least, of those that the two crystals allow. A relaxation has settled once its forces are under 0.12 eV/Å and the next step promises under 0.03 eV, or once they are under 0.35 eV/Å and two steps have gained under 0.03 eV.", "check_against_measurements": {"summary": "This method failed its comparison with measurements on such contacts. Against published hole barriers of 38 contacts on bare or terminated diamond, it was 0.62 eV off (root mean square), and 0.31 eV too high on average. The difference between two contacts or terminations was 0.66 eV off, which ties with the 0.67 eV of predicting none. Compounds and interface energies are unchecked. That comparison came before terminated faces were made to keep their order, and a rerun of most of those cases was no better. The calculated gap is 5.30 eV, against a measured 5.47 (as quoted by Baumann and Nemanich, Journal of Applied Physics 83, 2072, 1998). So these values are this method's, and aren't known to be a real contact's.", "properties": {}}, "notes": ["with one cell, the barrier is that of the arrangement found, and another search could give a different one", "every interface is clean and at 0 K; the search lets the outer 3 to 4 Å of each crystal mix, which for a reactive metal can take up most or all of the contact, as that may be only 11 Å thick", "the search is short and can miss the lowest arrangement, and the barriers have no image lowering or band bending", "the k-mesh is shifted to leave out the zone's centre, so states at a band's very edge aren't sampled; a negative barrier means that the Fermi level lies in the band, and its size is rough", "VASP supplied the band edges' small steps from the k-mesh to the true extrema, and the spin–orbit shift", "each face has one terminating atom for each of its outer atoms, and the search favoured arrangements that keep that layer on it under the contact"], "electron_barrier_eV": 3.23, "hole_barrier_eV": 2.07, "hse06_band_gap_eV": 5.3, "interface_energy_J_per_m2": 2.91, "interface_energy_with_no_reservoir_J_per_m2": 3.44, "values_are": "means over the cells", "cells_without_a_result": 0, "barrier_standard_error_eV": 0.17, "barrier_standard_error_is": "from the 0.17 eV by which such a contact's cells usually scatter", "chemical_potentials_against_the_elements_eV": {"C": 0.0, "Hf": -1.56, "Rh": -0.52}, "cells": [{"contact_face": "(100)", "contact_strains_percent": [1.7, 1.7], "area_angstrom2": 31.7, "formula": "C90Hf8N10Rh20", "electron_barrier_eV": 3.23, "hole_barrier_eV": 2.07, "interface_energy_J_per_m2": 2.91, "k_mesh": [6, 6, 1], "largest_force_eV_per_angstrom": 0.196, "relaxation_settled": true, "thickest_mixed_layer_angstrom": 0.0, "contact_atoms": 28, "contact_atoms_over_3.6_angstrom_from_the_semiconductors": 20, "structure_from_the_learned_potential": {"lattice_angstrom": [[2.518, 5.035, 0.0], [-5.035, 2.518, 0.0], [1.254, 2.517, 31.935]], "species": ["Rh", "Rh", "Rh", "Rh", "Hf", "Hf", "Rh", "Rh", "N", "N", "N", "N", "N", "C", "C", "C", "C", "C", "C", "C", "C", "C", "C", "C", "C", "C", "C", "C", "C", "C", "C", "C", "C", "C", "C", "C", "C", "C", "C", "C", "C", "C", "C", "C", "C", "C", "C", "C", "C", "C", "C", "C", "C", "C", "C", "C", "C", "C", "C", "C", "C", "C", "C", "C", "C", "C", "C", "C", "C", "C", "C", "C", "C", "C", "C", "C", "C", "C", "C", "C", "C", "C", "C", "C", "C", "C", "C", "C", "C", "C", "C", "C", "C", "C", "C", "C", "C", "C", "C", "C", "C", "C", "C", "N", "N", "N", "N", "N", "Rh", "Rh", "Hf", "Hf", "Rh", "Rh", "Rh", "Rh", "Hf", "Hf", "Rh", "Rh", "Rh", "Rh", "Rh", "Rh", "Hf", "Hf", "Rh", "Rh"], "cartesian_positions_angstrom": [[0.002, 5.038, -12.65], [-3.771, 3.779, -12.66], [-1.254, 2.524, -12.492], [-2.518, 6.301, -12.435], [-0.227, 0.775, -10.595], [-2.289, 4.284, -10.594], [-2.872, 1.458, -10.512], [0.348, 3.602, -10.505], [-3.764, 3.782, -8.898], [-1.186, 3.767, -8.86], [-1.326, 1.271, -8.852], [1.335, 3.779, -8.808], [-1.324, 6.303, -8.8], [-1.262, 2.522, -8.025], [-3.779, 2.539, -8.012], [-3.772, 5.029, -8.016], [1.241, 5.034, -7.996], [-1.235, 5.038, -8.002], [0.002, 2.512, -7.12], [-2.517, 2.533, -7.112], [0.001, 0.021, -7.11], [-2.513, 5.015, -7.108], [-0.002, 5.039, -7.095], [-2.517, 6.3, -6.238], [-2.516, 1.265, -6.223], [-0.006, 3.773, -6.221], [0.004, 1.263, -6.222], [-2.515, 3.777, -6.216], [-1.26, 6.294, -5.341], [-1.261, 3.778, -5.335], [1.264, 3.772, -5.343], [-1.255, 1.263, -5.338], [-3.777, 3.776, -5.338], [1.259, 5.036, -4.452], [-3.776, 5.032, -4.451], [-1.263, 2.521, -4.448], [-3.774, 2.52, -4.45], [-1.258, 5.034, -4.446], [0.0, 5.036, -3.561], [-2.518, 2.518, -3.561], [-2.518, 5.036, -3.561], [0.0, 0.0, -3.561], [0.0, 2.518, -3.561], [0.0, 6.294, -2.67], [-2.518, 3.777, -2.67], [-2.518, 6.294, -2.67], [0.0, 1.259, -2.67], [0.0, 3.777, -2.67], [1.259, 3.777, -1.78], [-1.259, 1.259, -1.78], [-1.259, 3.777, -1.78], [-1.259, 6.294, -1.78], [-3.777, 3.777, -1.78], [1.259, 5.036, -0.89], [-1.259, 2.518, -0.89], [-1.259, 5.036, -0.89], [-3.777, 2.518, -0.89], [1.259, 2.518, -0.89], [-2.518, 5.036, 0.0], [0.0, 0.0, 0.0], [0.0, 2.518, 0.0], [0.0, 5.036, 0.0], [-2.518, 2.518, 0.0], [-2.518, 6.294, 0.89], [0.0, 1.259, 0.89], [0.0, 3.777, 0.89], [-2.518, 1.259, 0.89], [-2.518, 3.777, 0.89], [-1.259, 3.777, 1.78], [-1.259, 6.294, 1.78], [-3.777, 3.777, 1.78], [1.259, 3.777, 1.78], [-1.259, 1.259, 1.78], [-1.259, 5.036, 2.67], [-3.777, 2.518, 2.67], [1.259, 2.518, 2.67], [1.259, 5.036, 2.67], [-1.259, 2.518, 2.67], [0.0, 2.518, 3.561], [0.0, 5.036, 3.561], [-2.518, 2.518, 3.561], [-2.518, 5.036, 3.561], [0.0, 0.0, 3.561], [-2.519, 6.296, 4.448], [0.002, 3.781, 4.453], [0.0, 6.29, 4.452], [-2.52, 3.779, 4.454], [0.0, 1.254, 4.452], [1.26, 3.779, 5.339], [-1.261, 6.29, 5.337], [-1.258, 3.784, 5.339], [-1.259, 1.252, 5.339], [-3.779, 3.778, 5.345], [-1.26, 2.518, 6.208], [1.257, 2.534, 6.221], [-3.775, 2.504, 6.219], [1.26, 5.029, 6.232], [-1.261, 5.044, 6.232], [-0.02, 2.52, 7.109], [-2.498, 2.52, 7.109], [-2.524, 5.044, 7.131], [2.523, 5.024, 7.128], [-0.001, 5.034, 7.142], [-2.591, 3.775, 7.924], [0.077, 1.26, 7.922], [-0.065, 3.786, 7.975], [-2.445, 1.25, 7.973], [-2.518, 6.294, 8.011], [-0.912, 1.076, 9.624], [-1.61, 3.963, 9.628], [-1.033, 6.795, 9.711], [1.032, 3.284, 9.716], [-3.776, 3.779, 11.554], [-0.002, 5.038, 11.607], [-2.516, 6.298, 11.778], [-1.261, 2.516, 11.764], [0.605, 3.136, 13.612], [-3.127, 1.912, 13.615], [-0.625, 0.629, 13.593], [-1.895, 4.413, 13.594], [-2.519, 6.297, 15.525], [-1.259, 2.521, 15.525], [-0.001, 5.039, 15.526], [-3.778, 3.782, 15.525], [0.606, 3.138, 17.439], [-3.129, 1.913, 17.437], [-0.625, 0.63, 17.462], [-1.895, 4.412, 17.461]]}, "structure_relaxed_in_r2scan": {"lattice_angstrom": [[2.518, 5.035, 0.0], [-5.035, 2.518, 0.0], [1.26, 2.52, 31.933]], "species": ["Rh", "Rh", "Rh", "Rh", "Hf", "Hf", "Rh", "Rh", "N", "N", "N", "N", "N", "C", "C", "C", "C", "C", "C", "C", "C", "C", "C", "C", "C", "C", "C", "C", "C", "C", "C", "C", "C", "C", "C", "C", "C", "C", "C", "C", "C", "C", "C", "C", "C", "C", "C", "C", "C", "C", "C", "C", "C", "C", "C", "C", "C", "C", "C", "C", "C", "C", "C", "C", "C", "C", "C", "C", "C", "C", "C", "C", "C", "C", "C", "C", "C", "C", "C", "C", "C", "C", "C", "C", "C", "C", "C", "C", "C", "C", "C", "C", "C", "C", "C", "C", "C", "C", "C", "C", "C", "C", "C", "N", "N", "N", "N", "N", "Rh", "Rh", "Hf", "Hf", "Rh", "Rh", "Rh", "Rh", "Hf", "Hf", "Rh", "Rh", "Rh", "Rh", "Rh", "Rh", "Hf", "Hf", "Rh", "Rh"], "cartesian_positions_angstrom": [[-0.001, 5.035, -12.661], [-3.778, 3.777, -12.656], [-1.26, 2.518, -12.47], [-2.519, 6.294, -12.414], [-0.251, 0.757, -10.643], [-2.269, 4.278, -10.643], [-2.914, 1.472, -10.542], [0.394, 3.563, -10.541], [-3.778, 3.778, -8.908], [-1.19, 3.767, -8.865], [-1.33, 1.267, -8.865], [1.344, 3.78, -8.812], [-1.344, 6.29, -8.814], [-1.261, 2.517, -8.039], [-3.784, 2.526, -8.027], [-3.768, 5.026, -8.023], [1.244, 5.04, -8.01], [-1.244, 5.03, -8.012], [-0.001, 2.509, -7.13], [-2.52, 2.524, -7.129], [-0.001, 0.016, -7.114], [-2.514, 5.015, -7.113], [-0.001, 5.036, -7.11], [-2.522, 6.292, -6.236], [-2.515, 1.262, -6.233], [-0.001, 3.772, -6.237], [-0.0, 1.263, -6.23], [-2.519, 3.769, -6.227], [-1.26, 6.293, -5.346], [-1.256, 3.775, -5.341], [1.256, 3.774, -5.339], [-1.259, 1.265, -5.339], [-3.778, 3.771, -5.337], [1.259, 5.038, -4.452], [-3.776, 5.031, -4.451], [-1.26, 2.521, -4.448], [-3.777, 2.512, -4.45], [-1.259, 5.035, -4.451], [0.0, 5.036, -3.561], [-2.518, 2.518, -3.561], [-2.518, 5.036, -3.561], [0.0, 0.0, -3.561], [0.0, 2.518, -3.561], [0.0, 6.294, -2.67], [-2.518, 3.777, -2.67], [-2.518, 6.294, -2.67], [0.0, 1.259, -2.67], [0.0, 3.777, -2.67], [1.259, 3.777, -1.78], [-1.259, 1.259, -1.78], [-1.259, 3.777, -1.78], [-1.259, 6.294, -1.78], [-3.777, 3.777, -1.78], [1.259, 5.036, -0.89], [-1.259, 2.518, -0.89], [-1.259, 5.036, -0.89], [-3.777, 2.518, -0.89], [1.259, 2.518, -0.89], [-2.518, 5.036, 0.0], [0.0, 0.0, 0.0], [0.0, 2.518, 0.0], [0.0, 5.036, 0.0], [-2.518, 2.518, 0.0], [-2.518, 6.294, 0.89], [0.0, 1.259, 0.89], [0.0, 3.777, 0.89], [-2.518, 1.259, 0.89], [-2.518, 3.777, 0.89], [-1.259, 3.777, 1.78], [-1.259, 6.294, 1.78], [-3.777, 3.777, 1.78], [1.259, 3.777, 1.78], [-1.259, 1.259, 1.78], [-1.259, 5.036, 2.67], [-3.777, 2.518, 2.67], [1.259, 2.518, 2.67], [1.259, 5.036, 2.67], [-1.259, 2.518, 2.67], [0.0, 2.518, 3.561], [0.0, 5.036, 3.561], [-2.518, 2.518, 3.561], [-2.518, 5.036, 3.561], [0.0, 0.0, 3.561], [-2.518, 6.295, 4.447], [-0.0, 3.78, 4.449], [-0.002, 6.291, 4.449], [-2.519, 3.779, 4.453], [0.001, 1.256, 4.453], [1.259, 3.779, 5.339], [-1.261, 6.29, 5.34], [-1.257, 3.782, 5.342], [-1.262, 1.255, 5.341], [-3.777, 3.777, 5.351], [-1.26, 2.518, 6.216], [1.253, 2.536, 6.229], [-3.774, 2.5, 6.228], [1.26, 5.028, 6.236], [-1.256, 5.043, 6.239], [-0.02, 2.522, 7.123], [-2.5, 2.514, 7.122], [-2.523, 5.044, 7.133], [2.523, 5.026, 7.135], [0.002, 5.036, 7.149], [-2.604, 3.774, 7.924], [0.086, 1.262, 7.924], [-0.07, 3.786, 7.974], [-2.448, 1.251, 7.974], [-2.518, 6.294, 8.017], [-0.863, 1.046, 9.652], [-1.654, 3.991, 9.651], [-1.009, 6.797, 9.753], [1.01, 3.277, 9.753], [-3.776, 3.778, 11.523], [-0.001, 5.038, 11.58], [-2.518, 6.297, 11.767], [-1.259, 2.519, 11.771], [0.605, 3.125, 13.593], [-3.123, 1.915, 13.594], [-0.63, 0.614, 13.606], [-1.888, 4.425, 13.605], [-2.518, 6.296, 15.522], [-1.259, 2.52, 15.522], [-0.0, 5.037, 15.522], [-3.777, 3.779, 15.522], [0.605, 3.125, 17.45], [-3.123, 1.915, 17.45], [-0.63, 0.614, 17.438], [-1.888, 4.425, 17.438]]}}], "notes_on_the_results": {"notes": ["the search could add or remove atoms at the chemical potentials given, as if from a reservoir, and the interface energy includes what that gained; had the two crystals been their only source, with pure elements left over, the same cells would give 3.44 J/m², or less if those elements reacted in turn"]}, "run_times": ["structure search with the learned potential PET-MAD (128 atoms): 1,170 s on 16 vCPUs (AMD EPYC).", "r²SCAN relaxation in our DFT code (128 atoms): 229 s on 16 vCPUs (AMD EPYC).", "r²SCAN single point in our DFT code (128 atoms): 342 s on 16 vCPUs (AMD EPYC)."]}